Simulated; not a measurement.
{"formula": "AuInCrTe3", "space_group": "Cmcm", "property": "altermagnetism and spin splitting", "method": {"name": "r²SCAN+rVV10", "program": "dft", "known_error": "Its classing of a given order agreed with a second analysis for all 137 antiferromagnets in our tests, so it is as sure as the calculated order and structure."}, "notes": ["The values leave out spin–orbit coupling.", "The remaining notes are on the crystal's structure and ground state.", "r²SCAN+rVV10 can give a metal moments that are too large, or that the real one lacks, and can choose the wrong order."], "values": {"is_altermagnet": false, "largest_spin_moment_within_a_sphere_μB": 3.29, "best_other_order_less_best_altermagnet_meV_per_magnetic_atom": -31}, "structure": {"cell": {"a": 4.074, "b": 13.683, "c": 11.232}, "sites": [["Au", "4c", 0, 0.3453, 0.25], ["In", "4c", 0, 0.7038, 0.25], ["Cr", "4a", 0, 0, 0], ["Te", "4c", 0, 0.0394, 0.25], ["Te", "8f", 0, 0.3667, 0.0174]], "relaxed_in": "r²SCAN+rVV10", "starting_structure": "a calculated one from the Open Quantum Materials Database"}, "ground_state": {"method": "r²SCAN+rVV10", "program": "dft", "energy_above_hull_meV_per_atom": 79, "magnetic_order": "antiferromagnetic"}, "notes_on_the_results": {"notes": ["In the calculated order, spins are parallel out to 6.94 Å, and opposed in all of the Cr–Cr pairs at 7.14 Å and in none at 8.15 Å. The real crystal's pattern can be another.", "It isn't an altermagnet, since a translation takes one spin's atoms to the other's, which makes the two spins' bands the same at every k-point. Of the orders that were searched, the best altermagnet lies 31 meV per Cr higher. That compares the best order of each sort on the structure and k-points of the search's rougher runs, and so leaves out what each gains by relaxing."]}}